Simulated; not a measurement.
{"formula": "HgTe", "space_group": "P3_221", "property": "point defect", "of": {"defect": "interstitial Te"}, "method": {"name": "HSE06 supercell at one k-point, with the atoms held where r²SCAN+rVV10 left them after a search in PBEsol, and corrected for its size", "program": "VASP 6.6.1, with our DFT code for the band gap and the permittivities, and pydefect 0.10.1 for the correction", "known_error": "This sort of defect wasn't checked systematically, but donors' levels deeper than 0.1 eV were 0.3 eV from measured ones on average, and anion vacancies' 0.5 eV."}, "notes": ["Charges from +2 to −2 were calculated, in a supercell of 54 atoms whose images lie 13.0 Å apart. There, at one mean-value k-point, away from Γ, VASP relaxed 16 defect structures with PBEsol, and then, with r²SCAN+rVV10, the best at each charge that the defect held. A relaxation stops, often at its first step in the second functional, once it is predicted to gain under 4 meV more in the first or 8 meV in the second, and that gain is counted. One that runs out of steps may have up to 50 meV left. The size correction (after Kumagai and Oba) uses a static permittivity of 28 to 42 by axis.", "Only the nearest neighbours are listed, so longer bonds may be left out.", "The remaining notes are on the crystal's structure and ground state.", "Without spin–orbit coupling, a narrow gap in r²SCAN+rVV10 of a compound of Sb, Te, Hg or Tl can be too wide as well as too narrow."], "values": {"host_band_gap_eV": 0.95, "stable_charges": [2, 0], "transition_levels": [{"charges": "+2/0", "above_valence_band_eV": 0.38, "below_conduction_band_eV": 0.58}]}, "structure": {"cell": {"a": 4.558, "c": 10.284}, "sites": [["Hg", "3a", 0.3374, 0, "2/3"], ["Te", "3b", 0.4695, 0, "1/6"]], "relaxed_in": "r²SCAN+rVV10", "starting_structure": "a calculated one from the Materials Project"}, "ground_state": {"method": "r²SCAN+rVV10", "program": "our DFT code", "energy_above_hull_meV_per_atom": 9, "magnetic_order": "none"}, "notes_on_the_results": {"notes": ["VASP then ran HSE06 on four of the defect's structures and on the perfect cell, with the atoms held. Those are the states that were stable in r²SCAN or might become so, and the hybrid hasn't tested any other charge. The valence-band top is the perfect cell's highest level, moved by r²SCAN's step from its k-point to the true top, and the gap of 1.0 eV is HSE06's by our DFT code. These values leave out spin–orbit coupling, which narrows the ground state's gap by 0.04 eV.", "As the Fermi level rises through the gap, the defect's charge goes from +2 to 0. (+2/0) lies 0.38 eV above the valence-band top and 0.58 eV below the conduction-band bottom. It takes more than one electron at once (negative U), and there the charge +1 lies 0.21 eV higher. No negative state was found to be stable in the gap (though the crossing (0/−2) lies only 0.26 eV inside the conduction band).", "Counting from the valence-band top, the study from r²SCAN+rVV10's energies, in the same gap, has (+2/0) at 0.31 eV.", "At a charge of 0, it has 2 Hg at 2.72 to 3.00 Å and 2 Te at 2.78 to 3.01 Å, and one Hg atom has moved 1.2 Å away from it. At a charge of +2, it has 3 Te at 2.78 to 3.03 Å and 2 Hg at 3.00 to 3.30 Å, and 2 Hg atoms have moved 0.8 to 1.0 Å away from it.", "The remaining notes are on the crystal's structure and ground state.", "The crystal lies 9 meV per atom above another structure of this formula, a measured one (COD 1537778) in space group F-43m."]}, "run_times": {"this_property": ["Our DFT code, r²SCAN single point, 2 runs (6 atoms): 9 s (75 k-points) and 18 s (243 k-points) on 4 vCPUs (Intel Xeon Platinum 8488C).", "Our DFT code, r²SCAN single point with band energies, 3 runs (6 atoms, 144 k-points): from 12 s (bands at 18 k-points) to 29 s (bands at 113 k-points) on 4 vCPUs, summing to 59 s.", "Our DFT code, HSE06 single point with band energies (6 atoms, 108 k-points, bands at 4 k-points): 56 s on 16 vCPUs (AMD EPYC).", "Our DFT code, r²SCAN DFPT Γ-point phonons, permittivity and Born charges with their ground state (6 atoms, 144 k-points, 576-point k-mesh for the density and further k-points of its own for the field's response): 76 s on 16 vCPUs (AMD EPYC).", "pydefect, finite-size charge corrections, 17 runs: 2 to 3 s each on 4 vCPUs, summing to 36 s.", "Its runs, timed or not, include those on the perfect crystal, and the semilocal search for the defect's structures."]}}